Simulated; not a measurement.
{"layers_of": "N", "formula": "N", "series": "Only the coverage changes.", "face": "TiSi(210)", "about": "Part of a network of reactions for the thermal atomic layer deposition of TiSi on itself. The slab was cut from the crystal at rev-vdW-DF2's lattice (a = 6.520, b = 3.632, c = 4.994 Å), and is 8.2 Å thick, with its lowest 56% of atoms held and Si outermost. In rev-vdW-DF2 it had the lowest surface energy of 38 endings of 9 low-index faces that aren't polar, each in its smallest cell, at chemical potentials midway between those of the film's equilibria with its two neighbouring solids. In rev-vdW-DF2's tests of this slab with Cl, CO and an adatom, a finer k-mesh than the energies' moved an energy of adsorption by up to 0.005 eV (0.3%), a wider cell (where the site was the same) by 0.006 eV (0.4%), and more held layers by 0.03 eV (1.6%), where the percentages are of those energies' mean size.", "method": "Plane-wave PAW DFT in our DFT code. rev-vdW-DF2 made the structures and vibrations, from starts that learned potentials proposed, and r²SCAN+rVV10, optB88-vdW and RPBE are single points on those structures. optB88-vdW is close kin to rev-vdW-DF2, so their agreement shows little. RPBE has no dispersion, so it binds large fragments too weakly, to the slab and to each other. A star marks what is adsorbed. Energies are electronic, with no zero-point energy unless they say so. PET-MAD ran with D3 dispersion. The slab is Ti32Si32, with its lowest 36 atoms held, in a cell of 0.97 nm² by 22.5 Å, with a dipole correction. Its k-mesh is 2×2 shifted for structures and 3×3 shifted for energies, which are extrapolated from a Gaussian smearing of 0.2 eV. Each energy had a search for lower electronic states. rev-vdW-DF2's also tested for a magnet, and the other methods have spin only where it found one. Each layer is the lowest that was found with every copy whole and touching the slab, and with no atom of the slab over about 1.8 Å from its site. It has to repeat with the cell, so an order that doesn't fit is missed. Copies may not come within bonding distance, of about 1.25 single bonds, except by metal, Si or B atoms, or as bare P. Nothing here tests a layer against breaking up, or against a compound of the film.", "known_errors": ["Against 9 binding energies of H, O and small molecules on Ru, Rh and Ir, derived from measurements, the mean absolute error was 0.33 eV (29% of the mean size) in rev-vdW-DF2, 0.49 (43%) in r²SCAN+rVV10, 0.33 (29%) in optB88-vdW and 0.29 (25%) in RPBE. In rev-vdW-DF2, all of them were too strong. RPBE's error is mostly that of NH₃ and two alkanes, which it binds too weakly or not at all. In rev-vdW-DF2, 7 differences between them of over 0.2 eV (0.61 on average) were 25% off, and 100% had the right sign. So rev-vdW-DF2 missed our pass mark (0.2 eV and 25%, with differences under 50% off and 85% right in sign). Trends between faces are barely tested. No measured case had a halogen, a precursor or a large ligand, or was on Mo or a compound.", "Against the 7 densest layers seen in vacuum on Ru and Rh, the mean absolute error was 0.10 of a layer (17% of the mean size) in rev-vdW-DF2, 0.14 (23%) in r²SCAN+rVV10, 0.10 (17%) in optB88-vdW and 0.08 (14%) in RPBE. Ours end where one more molecule binds by under 30 kT, partly at assumed temperatures, and Cl's and Br's were 56% and 31% too dense in rev-vdW-DF2, though slow sticking may limit the measured ones. Against 2 measured falls of binding with coverage on Ru, the mean absolute error was 0.18 eV (41% of the mean size) in rev-vdW-DF2, 0.15 (34%) in r²SCAN+rVV10, 0.18 (40%) in optB88-vdW and 0.07 (16%) in RPBE. So rev-vdW-DF2 met our pass mark (20% in the layers, and 0.2 eV and 50% in the falls). No measured case was of a large ligand, or on Mo or a compound.", "For 42 random fragments and faces, a search twice as long from another seed differed by 0.010 eV a copy on average over 216 counts (4% of their mean change with coverage), and 0.24 at worst, where no atom of the slab had moved by over 0.8 Å. Where one had, it was 0.037 eV a copy on average over 69 counts (11% of their mean change with coverage), and 0.23 at worst.", "In 54 random cases with no spin in the narrower cells, VASP's r²SCAN+rVV10 gave the changes in a copy's mean energy with coverage within 0.011 eV of this program's on average (2.4% of their mean size), and 0.05 eV at worst."], "search": "At each count the learned potential PET-MAD began 64 to 96 relaxations, of ordered and random arrangements and of changes to the lowest. Another learned potential also ranked the lowest, with short anneals. DFT relaxed up to 4 of each count, and a lower one may exist.", "reaction": "½ N2(g) → N*", "how_to_read": "A further copy's energy is the mean for those added since the row before. Structures have z from the clean slab's highest atom. Only the last listed copy vibrates, with everything else still, and it needn't be a typical one.", "clean_face_in_rev-vdW-DF2": {"sides_Å": [[10.96, 0.0], [-4.55, 8.89]], "repeats_of_its_smallest_cell": 2, "work_function_eV": 4.59, "highest_atoms_Å": "Si 6.18 3.92 -0.66; Si 3.90 8.36 -0.66; Si 1.31 2.72 -0.66; Si -0.97 7.17 -0.66; Ti 3.59 3.91 -0.83; Ti 1.31 8.36 -0.83; Ti -0.22 0.63 -0.83; Ti -2.49 5.07 -0.83; Ti 5.59 6.35 -0.42; Ti 7.86 1.90 -0.42; Ti 0.66 5.27 -0.41; Ti 2.94 0.82 -0.42; Si 2.96 6.28 0.00; Si 5.24 1.83 0.00; Si -0.94 3.18 0.00; Si -3.21 7.63 0.00"}, "layers": [{"copies": 1, "per_nm²": 1.0, "each_further_copy_eV": {"rev-vdW-DF2": -1.21, "r²SCAN+rVV10": -1.29, "optB88-vdW": -1.24, "RPBE": -0.73, "range": "0.56 eV, 50% of their mean size (0.08 eV without RPBE)", "signs": "agree"}, "in_rev-vdW-DF2": {"copies_by_their_bonds": {"N to 1 Si and 2 Ti": 1}, "bonds_to_the_slab_Å": {"N–Si": "1.77", "N–Ti": "1.91 to 1.98"}, "mean_bader_charge_e": -1.7, "work_function_eV": 4.75, "largest_move_of_a_slab_atom_Å": 0.18, "the_last_copy's_wavenumbers_cm-1": "413 498 545", "structure_Å": "N 9.59 1.71 0.58"}}, {"copies": 4, "per_nm²": 4.1, "each_further_copy_eV": {"rev-vdW-DF2": -1.2, "r²SCAN+rVV10": -1.27, "optB88-vdW": -1.24, "RPBE": -0.72, "range": "0.55 eV, 50% of their mean size (0.07 eV without RPBE)", "signs": "agree"}, "mean_of_all_copies_eV": {"rev-vdW-DF2": -1.21, "r²SCAN+rVV10": -1.28, "optB88-vdW": -1.24, "RPBE": -0.72}, "in_rev-vdW-DF2": {"copies_by_their_bonds": {"N to 1 Si and 2 Ti": 4}, "bonds_to_the_slab_Å": {"N–Si": "1.77", "N–Ti": "1.90 to 1.98"}, "to_the_nearest_other_copy_Å": "4.99", "mean_bader_charge_e": -1.69, "work_function_eV": 5.11, "largest_move_of_a_slab_atom_Å": 0.24, "the_last_copy's_wavenumbers_cm-1": "407 517 554", "structure_Å": "N 9.61 1.74 0.60; N 7.33 6.19 0.60; N 3.83 2.33 0.61; N 1.55 6.77 0.61"}}, {"copies": 6, "per_nm²": 6.2, "each_further_copy_eV": {"rev-vdW-DF2": -0.92, "r²SCAN+rVV10": -1.1, "optB88-vdW": -0.94, "RPBE": -0.45, "range": "0.65 eV, 76% of their mean size (0.18 eV without RPBE)", "signs": "agree"}, "mean_of_all_copies_eV": {"rev-vdW-DF2": -1.11, "r²SCAN+rVV10": -1.22, "optB88-vdW": -1.14, "RPBE": -0.63}, "in_rev-vdW-DF2": {"copies_by_their_bonds": {"N to 1 Si and 2 Ti": 6}, "bonds_to_the_slab_Å": {"N–Si": "1.71 to 1.76", "N–Ti": "1.89 to 2.02"}, "to_the_nearest_other_copy_Å": "3.03 to 3.13", "mean_bader_charge_e": -1.71, "work_function_eV": 5.32, "largest_move_of_a_slab_atom_Å": 0.34, "the_last_copy's_wavenumbers_cm-1": "380 510 635", "structure_Å": "N 9.62 1.76 0.63; N 7.30 6.06 0.62; N 3.73 2.42 0.60; N 1.55 6.76 0.64; N 1.28 0.25 0.65; N 6.48 0.92 0.63"}}, {"copies": 8, "per_nm²": 8.2, "each_further_copy_eV": {"rev-vdW-DF2": -0.86, "r²SCAN+rVV10": -1.03, "optB88-vdW": -0.88, "RPBE": -0.39, "range": "0.64 eV, 81% of their mean size (0.17 eV without RPBE)", "signs": "agree"}, "mean_of_all_copies_eV": {"rev-vdW-DF2": -1.05, "r²SCAN+rVV10": -1.17, "optB88-vdW": -1.08, "RPBE": -0.57}, "in_rev-vdW-DF2": {"copies_by_their_bonds": {"N to 1 Si and 2 Ti": 8}, "bonds_to_the_slab_Å": {"N–Si": "1.71", "N–Ti": "1.90 to 2.00"}, "to_the_nearest_other_copy_Å": "3.01", "mean_bader_charge_e": -1.71, "work_function_eV": 5.65, "largest_move_of_a_slab_atom_Å": 0.34, "the_last_copy's_wavenumbers_cm-1": "404 530 653", "structure_Å": "N 6.50 0.95 0.66; N 4.22 5.40 0.66; N 7.37 6.08 0.64; N 9.65 1.63 0.64; N 1.48 6.87 0.64; N 3.76 2.42 0.64; N -0.91 4.71 0.66; N 1.37 0.27 0.66"}}, {"copies": 10, "per_nm²": 10.3, "mean_of_all_copies_eV": {"rev-vdW-DF2": -1.02, "r²SCAN+rVV10": -1.13, "optB88-vdW": -1.07, "RPBE": -0.51}, "in_rev-vdW-DF2": {"copies_by_their_bonds": {"N to 1 Si and 2 Ti": 7, "N to 2 Si and 2 Ti": 2, "N to 2 Si and 3 Ti": 1}, "bonds_to_the_slab_Å": {"N–Si": "1.67 to 1.92", "N–Ti": "1.87 to 2.23"}, "to_the_nearest_other_copy_Å": "2.57 to 3.04", "copies_under_a_slab_atom": 1, "mean_bader_charge_e": -1.82, "work_function_eV": 5.08, "largest_move_of_a_slab_atom_Å": 1.49, "the_last_copy_is_bonded": "N to 1 Si and 2 Ti", "the_last_copy's_wavenumbers_cm-1": "468 562 578", "structure_Å": "N -1.17 4.62 0.64; N 3.99 5.64 1.04; N 9.71 1.61 0.87; N 1.29 6.94 0.60; N 3.62 2.12 0.89; N 2.48 5.10 -1.05; N 1.18 3.57 0.69; N 6.35 1.06 0.66; N 7.52 3.47 -0.61; N 7.23 6.25 0.70"}}, {"copies": 12, "per_nm²": 12.3, "mean_of_all_copies_eV": {"rev-vdW-DF2": -0.95, "r²SCAN+rVV10": -1.05, "optB88-vdW": -1.01, "RPBE": -0.44}, "in_rev-vdW-DF2": {"copies_by_their_bonds": {"N to 1 Si and 2 Ti": 8, "N to 2 Si and 2 Ti": 3, "N to 1 Si and 3 Ti": 1}, "bonds_to_the_slab_Å": {"N–Si": "1.68 to 2.02", "N–Ti": "1.89 to 2.20"}, "to_the_nearest_other_copy_Å": "2.61 to 2.95", "copies_under_a_slab_atom": 3, "mean_bader_charge_e": -1.79, "work_function_eV": 5.18, "largest_move_of_a_slab_atom_Å": 1.72, "the_last_copy_is_bonded": "N to 1 Si and 2 Ti", "the_last_copy's_wavenumbers_cm-1": "484 540 702", "structure_Å": "N -1.29 4.78 0.28; N 1.14 0.16 0.64; N 3.90 5.57 1.29; N 9.45 1.88 0.85; N 1.52 6.94 0.65; N 3.67 2.22 0.90; N 2.45 5.04 -1.21; N 1.08 3.60 0.55; N 6.25 0.82 0.65; N 6.60 3.37 0.28; N 4.33 8.05 0.53; N 6.97 6.16 0.65"}}, {"copies": 14, "per_nm²": 14.4, "mean_of_all_copies_eV": {"rev-vdW-DF2": -1.0, "r²SCAN+rVV10": -1.09, "optB88-vdW": -1.06, "RPBE": -0.46}, "in_rev-vdW-DF2": {"copies_by_their_bonds": {"N to 2 Si and 2 Ti": 6, "N to 1 Si and 2 Ti": 6, "N to 1 Si and 4 Ti": 2}, "bonds_to_the_slab_Å": {"N–Si": "1.73 to 1.92", "N–Ti": "1.89 to 2.40"}, "to_the_nearest_other_copy_Å": "2.63 to 2.96", "copies_under_a_slab_atom": 6, "mean_bader_charge_e": -1.84, "work_function_eV": 5.06, "moment_of_the_cell_μB": 0.54, "largest_move_of_a_slab_atom_Å": 1.79, "the_last_copy_is_bonded": "N to 2 Si and 2 Ti", "the_last_copy's_wavenumbers_cm-1": "374 447 668", "structure_Å": "N -1.76 5.17 0.09; N 0.52 0.72 0.09; N 6.00 3.69 0.53; N 0.52 3.59 0.21; N 5.70 1.14 1.11; N 6.52 6.72 0.50; N 1.01 7.06 1.03; N 1.65 5.52 -1.45; N -1.76 8.04 0.21; N 3.28 2.61 1.03; N 3.93 1.07 -1.45; N 3.42 5.59 1.11; N 8.79 2.27 0.50; N 3.72 8.13 0.53"}}], "denser_layers": "With 15 copies PET-MAD's relaxations left no such layer: two copies came within bonding distance (32 starts). DFT didn't try that count. So the last row is where the search ended, and a real layer may saturate before or after it.", "unevenness": "In rev-vdW-DF2 these counts lie above patches of a thinner and a denser layer: 12 (0.76 eV a cell). Either the copies gather into islands, or the denser layer rebuilds the face, or the cell or the search missed a lower arrangement.", "whether_the_methods_agree_on_further_copies": {"margin_eV": 0.05, "on_each_member's_sign": {"agree": 4, "disagree": 0}, "on_each_pair's_order": {"agree": 5, "disagree": 0, "too_close_to_tell": 1}}, "doubts": ["Some of these results are doubtful; see the notes after them."], "notes_on_the_results": {"doubts": ["With 10, 12, 14 in the cell, atoms of the slab move by up to 1.8 Å, which the listed structures don't show. So those energies include a lifting of atoms or a rebuilding of the face, which wasn't searched for itself. They can lie several eV a cell above the lowest, so no further copy's energy is listed between such a row and the next.", "With 14 in the cell, the slab's top atoms have slid sideways together, by up to 0.8 Å. Whether a thicker slab would do so wasn't tested."]}, "run_times": ["a search for a fragment's layers with the learned potential PET-MAD (80 atoms): 2,157 s on 16 vCPUs (Intel Xeon).", "anneals by molecular dynamics, and relaxations with a learned potential, and not DFT, 7 runs (65 to 78 atoms): 77 to 133 s each on one shared H100.", "relaxations with a learned potential, and not DFT, 7 runs (65 to 78 atoms): 1 to 2 s each on one shared H100.", "rev-vdW-DF2 relaxation of a slab in our DFT code, 26 runs (64 to 78 atoms): 27 to 238 s each on 16 vCPUs (AMD EPYC, Intel Xeon).", "rev-vdW-DF2 single point on a slab in our DFT code, with a search for lower electronic states, 9 runs (64 to 78 atoms): 15 to 487 s each on 16 vCPUs (AMD EPYC, Intel Xeon).", "r²SCAN+rVV10 single point on a slab in our DFT code, with a search for lower electronic states, 8 runs (64 to 78 atoms): 95 to 410 s each on 16 vCPUs (AMD EPYC, Intel Xeon).", "optB88-vdW single point on a slab in our DFT code, with a search for lower electronic states, 8 runs (64 to 78 atoms): 37 to 299 s each on 16 vCPUs (AMD EPYC, Intel Xeon).", "RPBE single point on a slab in our DFT code, with a search for lower electronic states, 8 runs (64 to 78 atoms): 21 to 431 s each on 16 vCPUs (AMD EPYC, Intel Xeon).", "rev-vdW-DF2 force constants of an adsorbate by finite differences in our DFT code, 7 runs (65 to 78 atoms): 69 to 168 s each on 16 vCPUs (AMD EPYC, Intel Xeon)."]}